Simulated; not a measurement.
{"formula": "La4Ti3O12", "space_group": "P-1", "property": "spin–orbit splittings at the band edges", "method": {"name": "r²SCAN with spin–orbit coupling", "program": "dft", "known_error": "In our tests on 11 semiconductors with no atom heavier than tellurium, r²SCAN's split-off energies were typically 5% under the measured ones (in Carrier and Wei, arXiv:cond-mat/0403409), while its gaps are usually too narrow, and its spin splittings have had only one test against measurement (Sakano et al., arXiv:1205.3005)."}, "notes": ["The bands, and so the gap, were made self-consistent with spin–orbit coupling, with no atom moved.", "The crystal has an inversion, which with time reversal keeps every level twofold, so no band's spins are split.", "Coordinates of k are in the reciprocal axes of the conventional cell.", "The remaining notes are on the crystal's structure and ground state.", "In a wide-gap oxide of Ti, V, Nb, Ta, Mo or W, the gap in r²SCAN is typically 0 to 15% below the measured edge of absorption, by our tests."], "caution": "The crystal's structure or ground state is in some doubt; see the notes after the results.", "structure": {"cell": {"a": 6.61, "b": 6.681, "c": 13.215, "alpha": 98.2, "beta": 106.59, "gamma": 95.75}, "sites": [["La", "2i", 0.1134, 0.1314, 0.4108], ["La", "2i", 0.2392, 0.4113, 0.6923], ["La", "2i", 0.2099, 0.396, 0.1767], ["La", "2i", 0.3754, 0.7203, 0.9631], ["Ti", "2i", 0.0468, 0.1607, 0.888], ["Ti", "2i", 0.3188, 0.6389, 0.4418], ["Ti", "2i", 0.505, 0.9822, 0.7021], ["O", "2i", 0.0385, 0.7621, 0.9965], ["O", "2i", 0.0926, 0.4039, 0.8445], ["O", "2i", 0.1031, 0.4291, 0.3377], ["O", "2i", 0.094, 0.7804, 0.4552], ["O", "2i", 0.1673, 0.0225, 0.2211], ["O", "2i", 0.2381, 0.0565, 0.6832], ["O", "2i", 0.4513, 0.5454, 0.1058], ["O", "2i", 0.342, 0.441, 0.5333], ["O", "2i", 0.2976, 0.0696, 0.9363], ["O", "2i", 0.3949, 0.7249, 0.3204], ["O", "2i", 0.455, 0.7601, 0.7703], ["O", "2i", 0.494, 0.1438, 0.4256]], "relaxed_in": "r²SCAN", "starting_structure": "a guess, made by putting other elements into a known structure and scaling its cell"}, "values": {"r²SCAN_gap_without_the_coupling_eV": 3.64, "r²SCAN_gap_with_the_coupling_eV": 3.63, "valence_top_at": "zone-boundary point k = (−0.5, 0.5, 0.5)", "conduction_bottom_at": "Γ", "valence_spin_splitting_meV": 0, "valence_spin_splitting_coefficient_α_eV_Å": 0, "conduction_spin_splitting_meV": 0, "conduction_spin_splitting_coefficient_α_eV_Å": 0}, "measured": ["Measured on La4Ti3O12 (R-3): band gap 3.95 eV (powder, diffuse reflectance onset).", "Measured on La4Ti3O12 (R-3): optical gap 3.9 eV (at an unstated temperature, from a diffuse-reflectance Tauc plot, on a powder)."], "ground_state": {"method": "r²SCAN", "program": "dft", "energy_above_hull_meV_per_atom": 101, "magnetic_order": "none"}, "notes_on_the_results": {"notes": ["Without the coupling, neither edge is a threefold level that lies clear of the other bands, so no split-off energy is given.", "The remaining notes are on the crystal's structure and ground state.", "The crystal's relaxation moved far from the starting structure.", "Another structure of this formula, a measured one (COD 1526720) in space group R-3, lies 92 meV per atom below the crystal."]}, "run_times": {"this_property": ["r²SCAN+SOC single point with band energies (38 atoms, 24 k-points, with a search for the band edges over many further k-points): 59 s on 16 vCPUs (AMD EPYC)."]}}